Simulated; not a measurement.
{"formula": "Mg2FeNi5B2", "space_group": "P4/mbm", "property": "magnetic ground state among collinear orders", "method": {"name": "r²SCAN", "program": "dft", "known_error": "On metals of V to Ni other than oxides and halides in our tests, it told rightly whether a magnet has a net moment or is an antiferromagnet in 82 of 96, made strong magnets' net moments 14% too large on average, and gave moments to 13 of 22 that have no magnetic order. Its competing phases and elements may have used any of our builds. Put on one zero, their energies agreed within 0.13 meV per atom in nine of ten, but about one magnetic run in fifty ended in another state."}, "notes": ["The moments are spins alone, and a site's is that within a sphere whose radius is about 0.4 of its atom's shortest bond.", "A label such as Ni1 counts that element's sites, in the structure's order.", "Moments that are too large can reverse the polarisation's sign, as they do in iron.", "r²SCAN puts the magnetic metals Cr, Fe and Co too low in energy beside many of their compounds, so one that has been made can seem unstable, most of all where that element is among its competing phases.", "In our tests r²SCAN made most magnetic metals' net moments too large, a few by over half. A weak moment can be several times too large, and even a large one may not be real."], "caution": "Some of these results are doubtful; see the notes after them.", "structure": {"cell": {"a": 8.685, "c": 2.871}, "sites": [["Mg", "4g", 0.1774, 0.6774, 0], ["Fe", "2a", 0, 0, 0], ["Ni", "2c", 0, 0.5, 0.5], ["Ni", "8j", 0.0684, 0.2227, 0.5], ["B", "4g", 0.3788, 0.8788, 0]], "relaxed_in": "r²SCAN", "starting_structure": "a calculated one from the Alexandria database"}, "values": {"magnetic_order": "ferromagnetic", "kind_of_order_is_decided_in_this_method": true, "net_moment_μB_per_formula_unit": 4.12, "magnetisation_T": 0.44, "site_moments_μB": {"Fe": 3.05, "Ni1": 0.1, "Ni2": 0.3}, "spin_polarisation_at_fermi_level_percent": -23, "list_of_orders": [{"order": "parallel spins", "energy_meV_per_magnetic_atom": 0}, {"order": "spins opposed in none of the Fe–Fe pairs at 2.87 Å and all at 6.14 Å", "energy_meV_per_magnetic_atom": 12.9}, {"order": "spins opposed in none of the Fe–Fe pairs at 2.87 Å and half at 6.14 Å", "energy_meV_per_magnetic_atom": 27}, {"order": "spins opposed in half of the Fe–Fe pairs at 2.87 Å and none at 6.14 Å", "energy_meV_per_magnetic_atom": 72}, {"order": "spins opposed in all of the Fe–Fe pairs at 2.87 Å and none at 6.14 Å", "energy_meV_per_magnetic_atom": 172}]}, "ground_state": {"method": "r²SCAN", "program": "dft", "energy_above_hull_meV_per_atom": 45}, "notes_on_the_results": {"notes": ["By their coarse meshes of k-points, the list's energies can be several meV off.", "The polarisation is averaged over about 0.1 eV, and is negative since it favours the minority spin.", "This is the lowest state found from eight collinear starts. The list's distances and energies, per Fe, are from rougher runs with fewer k-points, on the structure relaxed from parallel spins. With the two compared states relaxed and with the full k-points, the best other state lies 13.8 meV per Fe higher. The list leaves out further states, from +176 up."]}}